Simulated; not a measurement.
{"formula": "CaO", "space_group": "Pm-3m", "property": "infrared spectrum", "method": {"name": "r²SCAN, from the harmonic vibrations at Γ and the Born charges", "program": "dft", "known_error": "In our tests of r²SCAN on 200 measured infrared and Raman lines of 41 crystals, half of the frequencies were within 1.6% and nine in ten within 7%, soft ones worst, but no intensity was compared with a measurement."}, "notes": ["By symmetry, the optical modes are T1u, seen in infrared spectra alone.", "The lines are at their harmonic, transverse frequencies. Stability away from Γ wasn't calculated. Intensities are areas, averaged over directions and for a mole of the formula as it's written. A relative one has the largest as 100. Only the main shares of the kinetic energy are given.", "The remaining notes are on the crystal's structure and ground state.", "The gap in r²SCAN is typically 20 to 30% too narrow, by our tests."], "values": {"infrared_active_lines": 1, "strongest_line_cm-1": 153, "its_intensity_km_per_mol": 1612, "total_intensity_km_per_mol": 1612, "highest_polar_longitudinal_frequency_cm-1": 540, "lines": [{"frequency_cm-1": 153, "symmetry": "T1u", "relative_intensity": 100, "raman_active": false, "kinetic_energy": "O 71%, Ca 29%"}]}, "measured": ["Measured on CaO (Fm-3m): zone-centre LO phonon 585 cm⁻¹.", "Measured on CaO (Fm-3m): zone-centre LO phonon 577 cm⁻¹.", "Measured on CaO (NaCl type, Fm-3m): zone-centre LO phonon 587 cm⁻¹ (infrared reflection analysis)."], "structure": {"cell": {"a": 2.903}, "sites": [["Ca", "1a", 0, 0, 0], ["O", "1b", 0.5, 0.5, 0.5]], "relaxed_in": "r²SCAN", "starting_structure": "a calculated one from the Materials Cloud three-dimensional crystals database, as copied in the data set Massive Atomic Diversity"}, "ground_state": {"method": "r²SCAN", "program": "dft", "energy_above_hull_meV_per_atom": 477, "magnetic_order": "none"}, "notes_on_the_results": {"notes": ["The Born charges, as means over directions and each element's atoms, are 2.51 for Ca and −2.51 for O. A flat surface's strongest phonon polariton, at which the permittivity is −1, lies at 489 cm⁻¹.", "The remaining notes are on the crystal's structure and ground state.", "The crystal lies 477 meV per atom above another structure of this formula, a measured one (COD 9006712) in space group Fm-3m."]}, "run_times": {"this_property": ["r²SCAN DFPT Γ-point phonons, permittivity and Born charges with their ground state (2 atoms, 500 k-points, further k-points of its own for the field's response): 9 s on 4 vCPUs (AMD EPYC)."]}}